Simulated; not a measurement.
{"formula": "TiPtCuGa", "space_group": "F-43m", "property": "relaxed structure and formation energy", "method": {"name": "r²SCAN", "program": "dft", "known_error": "On alloys and other crystals with few anions or none in our tests, it missed measured formation enthalpies by 0.05 eV per atom and volumes by 1.5% on average. Its competing phases and elements may have used any of our builds. Put on one zero, their energies agreed within 0.13 meV per atom in nine of ten, but about one magnetic run in fifty ended in another state."}, "notes": ["A learned potential took the relaxation's first steps, and DFT finished it. No distortion of lower symmetry was looked for, except any that an order of spins or orbitals brings, so the crystal may be unstable against one.", "The values with spin–orbit coupling rest on a further run, with no atom moved. All the others leave it out.", "The hull is built from a list of measured and predicted phases of these elements, in the same method. Most of those were relaxed by a learned potential and then loosely by DFT, which in a few left the potential's cell as it was.", "In our tests the cohesive energies of 22 transition metals missed by 0.4 eV per atom on average, and a compound carries its elements' errors in proportion.", "The states at the Fermi level are averaged over about 0.1 eV.", "The formation energy is relative to ω-Ti (lower in r²SCAN than its usual form), fcc Pt, fcc Cu and α-Ga.", "Our list of phases has no other structure of this formula, so none was compared."], "caution": "Some of these results are doubtful; see the notes after them.", "structure": {"cell": {"a": 6.113}, "sites": [["Ti", "4a", 0, 0, 0], ["Pt", "4c", 0.25, 0.25, 0.25], ["Cu", "4d", 0.75, 0.75, 0.75], ["Ga", "4b", 0.5, 0.5, 0.5]], "relaxed_in": "r²SCAN", "before_relaxation": {"source": "a calculated one from the Open Quantum Materials Database", "space_group": "F-43m", "cell": {"a": 6.16}, "sites": [["Ti", "4a", 0, 0, 0], ["Pt", "4c", 0.25, 0.25, 0.25], ["Cu", "4d", 0.75, 0.75, 0.75], ["Ga", "4b", 0.5, 0.5, 0.5]]}}, "values": {"formation_energy_eV_per_atom": -0.634, "energy_above_hull_meV_per_atom": 48, "cohesive_energy_eV_per_atom": 4.91, "band_gap_eV": 0.0, "states_at_fermi_level_per_eV_per_atom": 0.3, "unenhanced_sommerfeld_coefficient_mJ_per_K2_per_mol_of_atoms": 0.71, "density_g_per_cm3": 10.94, "volume_Å3_per_atom": 14.28, "magnetic_order": "none", "formation_energy_with_spin_orbit_eV_per_atom": -0.628, "band_gap_with_spin_orbit_eV": 0.0, "states_at_fermi_level_with_spin_orbit_per_eV_per_atom": 0.29, "dimensions_of_bonding": 3, "is_polar": false, "nearest_neighbours_Å": {"Cu–Ga": 2.65, "Ti–Pt": 2.65}, "neighbours": {"Ti": "4 Pt at 2.65 Å, 4 Cu at 2.65 Å and 6 Ga at 3.06 Å", "Pt": "4 Ti at 2.65 Å, 4 Ga at 2.65 Å and 6 Cu at 3.06 Å", "Cu": "4 Ga at 2.65 Å, 4 Ti at 2.65 Å and 6 Pt at 3.06 Å", "Ga": "4 Cu at 2.65 Å, 4 Pt at 2.65 Å and 6 Ti at 3.06 Å"}, "lowest_mixture_of_other_formulas": [{"formula": "TiPtGa", "space_group": "P-62c", "share_of_atoms": 0.75, "formation_energy_eV_per_atom": -0.909, "structure_is_by_analogy": true}, {"formula": "Cu", "share_of_atoms": 0.25}], "energy_above_that_mixture_meV_per_atom": 48}, "notes_on_the_results": {"notes": ["In a separate calculation of its elastic constants at 0 K, a strain lowered the structure's energy, so it came out mechanically unstable. These values are for it undistorted.", "No lower state came from starting with parallel or opposed spins."]}, "run_times": {"relaxation_and_ground_state": ["The learned potential PET-MAD, first guess at the structure, which DFT may not use (4 atoms): 15 s on 4 vCPUs (AMD EPYC).", "r²SCAN single point, 7 runs: from 4 s (4 atoms, 8×8×8 k-mesh, light settings) to 16 s (8 atoms, 256 k-points, spin-polarised, light settings) on 4 vCPUs (AMD EPYC), summing to 63 s.", "r²SCAN relaxation, 2 runs (4 atoms, 4 steps): 12 s (9×9×9 k-mesh) and 19 s (15×15×15 k-mesh) on 4 vCPUs (AMD EPYC).", "r²SCAN single point with band energies, 3 runs (4 atoms, 9×9×9 k-mesh): from 6 s (bands at 10 k-points) to 16 s (bands at 415 k-points) on 4 vCPUs (AMD EPYC), summing to 29 s.", "r²SCAN single point with density of states (4 atoms, 13×13×13 k-mesh): 10 s on 4 vCPUs (AMD EPYC).", "r²SCAN+SOC single point with density of states (4 atoms, 13×13×13 k-mesh): 11 s on 16 vCPUs (AMD EPYC).", "Together these used 13 vCPU-minutes."]}}